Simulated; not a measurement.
{"formula": "Cr2RhTe6", "space_group": "P-31m", "property": "orbital make-up of the electronic states", "method": {"name": "r²SCAN+rVV10, with Löwdin's projections of the states", "program": "our DFT code", "known_error": "In our tests on 61 crystals, our DFT code and VASP agreed within 0.05 eV on a centre and 1 point on a share nine times in ten, but another choice of orbitals often changes a share by 10 to 60% of itself, and typically moves a centre by 0.1 eV, or by 0.3 for an early metal's d and 0.7 for a metal's p."}, "notes": ["Our DFT code projects the states on free atoms' orbitals, made orthogonal by Löwdin's method, and our own script averages over energy, so counts and shares are approximate.", "A shell's centre is the mean energy of the middle 80% of its filled states, over all its element's atoms, and its marks are the means around their 10% and 90% points. Its count includes its share of the bonds, so a formally empty shell has one too.", "Energies are from the Fermi level, and states are counted down to −12 eV, or −17 for Cr 3d, Te 5s and Te 5p. A shell may have gaps between its marks, so its centre is a mean and needn't be a level. Weight in a distant band can pull a mark far out, and the centre too.", "Densities of states are of both spins, and are converged to about 5%, except beside narrow peaks and in dips. Those at the Fermi level are averaged over about 0.1 eV, so beside a steep edge they take in its tail.", "The rest of the states lies in shells that aren't named, such as most elements' outer s, or in no orbital, as between the atoms. Most metals' empty p shells aren't projected on, so their neighbours' counts and shares take in part of that weight.", "These states are calculated without spin–orbit coupling, which would split Te 5p.", "The remaining notes are on the crystal's structure and ground state.", "r²SCAN+rVV10 can give a metal moments that are too large, or that the real one lacks, and can choose the wrong order."], "values": {"filled_shells": {"Cr 3d": {"electrons_per_atom": 4.9, "centre_eV": -1.93, "lower_mark_eV": -4.2, "upper_mark_eV": -0.8}, "Rh 4d": {"electrons_per_atom": 8.3, "centre_eV": -2.62, "lower_mark_eV": -4.6, "upper_mark_eV": -0.9}, "Te 5s": {"electrons_per_atom": 1.8, "centre_eV": -11.14, "lower_mark_eV": -12.1, "upper_mark_eV": -7.8}, "Te 5p": {"electrons_per_atom": 4.2, "centre_eV": -2.79, "lower_mark_eV": -4.9, "upper_mark_eV": -0.7}}, "states_at_the_fermi_level_per_eV_per_atom": 0.48, "mean_states_per_eV_per_atom_in_ranges_from_the_fermi_level": {"−1.5 to 0 eV": 0.95, "−0.3 to 0 eV": 0.52, "0 to 0.3 eV": 0.47, "0 to 1.5 eV": 0.29}, "shares_at_the_fermi_level_percent": {"Te 5p": 69, "Cr 3d": 14, "Rh 4d": 12, "Te 5s": 2, "the rest": 3}, "states_at_the_fermi_level_per_eV_per_atom_of_its_element": {"Cr 3d": 0.31, "Rh 4d": 0.54, "Te 5s": 0.011, "Te 5p": 0.5}}, "structure": {"cell": {"a": 6.691, "c": 5.913}, "sites": [["Cr", "2c", "1/3", "2/3", 0], ["Rh", "1a", 0, 0, 0], ["Te", "6k", 0.3293, 0, 0.253]], "relaxed_in": "r²SCAN+rVV10", "starting_structure": "a calculated one from the Alexandria database"}, "ground_state": {"method": "r²SCAN+rVV10", "program": "our DFT code", "energy_above_hull_meV_per_atom": 54, "magnetic_order": "antiferromagnetic"}, "notes_on_the_results": {"notes": ["Within 1.5 eV of the Fermi level the density of states, per eV and atom and averaged over about 0.1 eV, is highest (1.60) at −1.40 eV. Within 1.5 eV of the Fermi level it is lowest (0.097) at +1.00 eV."]}, "run_times": {"this_property": ["Our DFT code, r²SCAN+rVV10 single point with density of states (18 atoms, 108 k-points, 864-point k-mesh for the density of states, spin-polarised): 65 s on 16 vCPUs (AMD EPYC)."]}}